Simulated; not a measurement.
{"material": "amorphous SiO₂/largely crystalline HfO₂ with an oxide layer of 75% Gd and 25% Zr", "family": "dipole layers between amorphous silica and largely crystalline hafnia", "design": {"dopant": "Zr", "codopant": "Gd", "share": 75}, "added_cations_1e14_per_cm2": {"Gd": 5.44, "Zr": 1.81}, "method": "Learned potentials made this structure. NEP89 quenched the two films, and PET-MAD relaxed them, and then, with every mass set to 25 u, melted the middle of the stack at 5000 K, held it at 3200 K for 4.5 ps, cooled it to 1400 K in 9 ps and then to 100 K, and relaxed it. r²SCAN in VASP at 420 eV (PAW, Γ point, dipole correction) then relaxed it for up to 12 steps, towards 0.12 eV/Å. Atoms tagged 0 stayed where the potentials put them, and those tagged 2 moved as one body. A threshold shift is the vacuum step of a blank, which is the same stack with a layer of HfO₂, less this stack's. The learned potential is poor for open 4f shells, so it melted Y in place of Gd, and only the DFT relaxation tells the two apart. There Gd is trivalent, with its 4f electrons held in the core, so their levels are left out of the gap. Our DFT code has no PAW file of Eu, Gd or Yb with 4f in the core, so VASP calculated these cells. The undoped ones are our DFT code's.", "check_against_measurements": "This method missed its check: for six elements, differences between mean shifts were 0.32 V off, where 0.25 was allowed and predicting no change gives 0.44. That supports a large change's direction, and not its size. The other quantities are unchecked. Measured with Gd alone, in other stacks: about −0.35 V from a cap of unknown dose, though +0.11 V without the gate's silicon overlayer (Caraveo-Frescas et al., Applied Physics Letters, 2012). No measured shift was compared for Zr.", "limits": "There is no silicon channel, gate metal or fixed charge, and the layer was put at the interface by hand. The potentials have no explicit long-range electrostatics. PET-MAD's energies favour large dipoles more than r²SCAN's do, so it probably exaggerates differences between layers. The slab's free faces can set its gap. The melt's height is fixed by an assumed volume for each oxide, which the added thickness mostly repeats.", "note": "This is one small glass. Its step scatters from glass to glass by 0.6 to 1.2 V, depending on the layer, so only the mean of many is a prediction. A state's shares are of its weight inside VASP's PAW spheres, and another division would give other shares.", "zero_of_the_shifts": "The blank only adds HfO₂ to HfO₂, which should shift nothing, yet its vacuum step lies 0.26 ± 0.05 V from that of the stack with no layer, for an unknown cause. So the zero of these shifts is unsure by about that much, and those from the blank were mostly more negative than the measured ones. This layer's mean shift is negative from the blank and positive from the stack with no layer, so the calculation doesn't show which way it moves a threshold.", "threshold_shift_of_all_cells_V": {"mean": -0.244, "standard_error": 0.07, "cells": 128, "mean_from_the_stack_with_no_layer": 0.021}, "r2SCAN": {"vacuum_step_hafnia_less_silica_eV": -1.886, "slab_gap_eV": 4.011, "highest_filled_state_shares": {"Si": 0.01, "O": 0.96, "Hf": 0.0, "Gd": 0.03, "Zr": 0.0}, "lowest_empty_state_shares": {"Si": 0.0, "O": 0.15, "Hf": 0.84, "Gd": 0.0, "Zr": 0.01}, "threshold_shift_V": 0.02, "largest_force_left_eV_per_angstrom": 0.101, "dopants": {"Gd": {"effective_coordination_number": 5.38, "oxygen_bond_angstrom": 2.283, "share_of_its_oxygens_on_Si": 0.54, "share_of_its_oxygens_on_Hf": 0.5}, "Zr": {"effective_coordination_number": 5.54, "oxygen_bond_angstrom": 2.106, "share_of_its_oxygens_on_Si": 0.42, "share_of_its_oxygens_on_Hf": 0.5}}, "Si_O_Si_bridges": 40, "oxygens_on_one_Si": 16, "O_O_bonds": 0}, "structure_from_the_learned_potentials": {"cell_angstrom": [10.5, 10.5, 29.0], "elements": "Si O O O O Si O Si O O O O O O O O Si O O O O Si Si O Si Si Si Si O O O O O O O O O Si O O O Si Si O O O Si O Si Si Si Si O O Si O O O O O O O Si Si O O Si Si O Si O O O O O O O Hf O O O O O O Hf Hf Hf Hf Hf Hf Hf O O Hf Hf Hf Hf Hf Hf Hf Hf Hf Hf O O O O O Hf O O O Hf O O Hf O O O O O O O O O O O O O Hf O O Hf O O O O O Hf O O O O O Gd O O O O Zr O O O O O Gd Zr Gd Gd O O O Gd O Gd", "tags": "000001100110010111111111100010001000000110111110011101001001010011111110221112121112121112222121111112212212211121221112221222122211222211122112111111111111111111111", "positions_angstrom": [[9.438, 1.567, 7.268], [3.667, 6.087, 7.428], [10.252, 8.343, 5.648], [7.912, 2.169, 7.421], [0.241, 3.894, 8.549], [10.23, 9.294, 11.891], [8.893, 2.053, 12.708], [0.986, 3.529, 7.176], [6.335, 0.138, 7.183], [7.386, 5.839, 10.917], [5.771, 1.717, 9.109], [3.45, 8.221, 8.951], [4.907, 9.695, 5.291], [3.978, 0.836, 17.924], [9.073, 8.654, 8.147], [1.587, 2.138, 10.306], [1.926, 5.58, 11.602], [6.482, 0.915, 11.596], [1.136, 5.808, 10.198], [7.417, 8.512, 18.32], [4.443, 8.337, 14.208], [6.399, 7.03, 10.521], [7.265, 2.102, 12.38], [2.87, 4.301, 11.334], [10.34, 5.072, 9.58], [6.342, 1.71, 7.538], [2.511, 9.424, 8.361], [1.383, 8.343, 5.851], [8.941, 9.266, 12.933], [2.467, 2.821, 7.298], [5.47, 8.047, 7.231], [5.261, 2.635, 6.722], [6.543, 2.49, 13.761], [9.355, 0.16, 6.488], [1.267, 4.969, 6.502], [10.402, 2.577, 6.412], [9.43, 6.233, 8.888], [3.481, 10.419, 5.703], [10.253, 1.352, 8.662], [1.72, 10.187, 9.502], [5.364, 6.486, 9.382], [2.72, 5.62, 6.181], [7.501, 0.584, 16.257], [9.548, 4.336, 10.849], [4.06, 2.047, 11.299], [5.64, 7.61, 11.767], [2.589, 2.706, 11.473], [7.583, 8.795, 5.902], [6.082, 9.27, 6.367], [5.213, 1.095, 10.541], [5.66, 7.398, 14.878], [8.995, 7.738, 9.445], [2.229, 6.995, 5.417], [10.321, 0.232, 11.115], [9.071, 9.065, 6.559], [2.196, 9.582, 5.132], [2.013, 5.658, 15.545], [1.453, 8.596, 7.457], [3.56, 4.339, 5.515], [7.452, 8.034, 9.828], [3.37, 10.364, 7.343], [9.936, 8.183, 10.701], [4.518, 7.212, 8.24], [3.714, 2.834, 6.201], [7.186, 7.864, 14.426], [8.43, 4.701, 13.124], [8.573, 8.681, 14.403], [8.046, 4.579, 11.563], [5.615, 3.294, 16.49], [0.677, 0.872, 9.9], [4.511, 10.164, 10.469], [3.457, 1.497, 5.272], [0.312, 9.789, 21.841], [3.816, 2.015, 22.049], [9.106, 5.866, 20.031], [7.392, 3.242, 18.399], [5.586, 8.63, 20.149], [7.315, 0.543, 23.43], [5.517, 3.4, 20.138], [7.311, 9.788, 21.843], [3.7, 3.381, 18.278], [5.528, 5.881, 19.876], [1.99, 5.966, 19.701], [5.563, 6.95, 23.861], [7.287, 4.728, 19.751], [3.814, 0.541, 23.428], [0.666, 4.52, 16.396], [7.33, 9.963, 19.73], [2.129, 7.47, 18.263], [2.063, 8.38, 22.326], [9.064, 3.133, 22.345], [9.062, 4.507, 23.814], [2.065, 1.693, 23.865], [9.039, 7.241, 18.623], [5.564, 8.38, 22.325], [0.34, 10.02, 19.725], [2.103, 1.742, 17.697], [9.057, 2.064, 18.468], [5.66, 7.35, 18.441], [3.712, 4.763, 19.755], [3.863, 10.122, 19.724], [7.313, 5.799, 23.44], [3.813, 5.8, 23.439], [9.92, 7.936, 14.977], [9.063, 6.948, 23.861], [5.562, 9.754, 23.792], [8.322, 1.996, 16.164], [2.061, 4.507, 23.814], [5.564, 3.131, 22.346], [2.064, 0.667, 19.618], [3.824, 6.108, 17.954], [2.018, 3.499, 20.271], [0.313, 5.799, 23.438], [0.199, 8.586, 18.189], [3.811, 4.539, 21.86], [0.314, 0.543, 23.429], [9.084, 0.652, 19.95], [0.164, 5.976, 17.856], [7.57, 0.58, 17.942], [0.312, 4.541, 21.859], [5.563, 4.508, 23.814], [7.314, 4.541, 21.859], [0.148, 0.735, 17.891], [0.314, 2.018, 22.05], [9.066, 9.752, 23.793], [2.062, 6.949, 23.859], [5.655, 0.668, 19.78], [3.814, 7.263, 22.044], [0.312, 7.262, 22.042], [9.064, 8.378, 22.326], [7.381, 6.048, 18.117], [0.254, 3.319, 18.111], [2.065, 3.132, 22.345], [9.064, 1.692, 23.867], [7.313, 7.262, 22.042], [7.315, 2.017, 22.051], [9.899, 3.912, 15.056], [0.83, 5.337, 12.818], [0.366, 4.648, 19.762], [5.566, 1.692, 23.868], [2.064, 9.754, 23.794], [2.028, 8.638, 20.079], [9.156, 3.34, 20.18], [3.809, 9.788, 21.841], [3.915, 8.7, 11.899], [9.112, 8.596, 20.206], [2.707, 6.869, 12.15], [2.141, 0.456, 16.175], [3.848, 8.706, 18.262], [10.276, 3.473, 13.105], [1.596, 2.585, 12.783], [2.052, 8.24, 16.274], [2.147, 3.208, 16.288], [8.515, 9.942, 15.543], [5.526, 5.769, 14.903], [0.383, 9.693, 16.231], [5.482, 2.306, 18.291], [7.326, 3.812, 15.111], [4.07, 9.703, 16.174], [1.072, 8.984, 12.75], [7.115, 3.314, 11.277], [5.485, 7.862, 16.45], [3.965, 4.666, 16.206], [5.972, 0.316, 15.926], [1.466, 7.205, 14.092]]}, "structure_after_r2SCAN": {"cell_angstrom": [10.5, 10.5, 29.0], "elements": "Si O O O O Si O Si O O O O O O O O Si O O O O Si Si O Si Si Si Si O O O O O O O O O Si O O O Si Si O O O Si O Si Si Si Si O O Si O O O O O O O Si Si O O Si Si O Si O O O O O O O Hf O O O O O O Hf Hf Hf Hf Hf Hf Hf O O Hf Hf Hf Hf Hf Hf Hf Hf Hf Hf O O O O O Hf O O O Hf O O Hf O O O O O O O O O O O O O Hf O O Hf O O O O O Hf O O O O O Gd O O O O Zr O O O O O Gd Zr Gd Gd O O O Gd O Gd", "tags": "000001100110010111111111100010001000000110111110011101001001010011111110221112121112121112222121111112212212211121221112221222122211222211122112111111111111111111111", "positions_angstrom": [[9.438, 1.567, 7.268], [3.667, 6.087, 7.428], [10.252, 8.343, 5.648], [7.912, 2.169, 7.421], [0.241, 3.894, 8.549], [10.317, 9.306, 11.822], [8.98, 2.007, 12.657], [0.986, 3.529, 7.176], [6.335, 0.138, 7.183], [7.358, 5.776, 10.893], [5.815, 1.756, 9.104], [3.45, 8.221, 8.951], [4.907, 9.695, 5.291], [4.126, 0.794, 17.768], [9.073, 8.654, 8.147], [1.635, 2.147, 10.268], [2.022, 5.531, 11.485], [6.557, 0.85, 11.544], [1.206, 5.782, 10.109], [7.567, 8.461, 18.128], [4.523, 8.29, 14.076], [6.422, 7.01, 10.513], [7.352, 2.034, 12.32], [2.974, 4.252, 11.244], [10.365, 5.084, 9.549], [6.342, 1.71, 7.538], [2.511, 9.424, 8.361], [1.383, 8.343, 5.851], [9.024, 9.26, 12.842], [2.467, 2.821, 7.298], [5.47, 8.047, 7.231], [5.261, 2.635, 6.722], [6.629, 2.422, 13.698], [9.355, 0.16, 6.488], [1.267, 4.969, 6.502], [10.402, 2.577, 6.412], [9.43, 6.233, 8.888], [3.481, 10.419, 5.703], [10.253, 1.352, 8.662], [1.744, 10.191, 9.512], [5.379, 6.494, 9.373], [2.72, 5.62, 6.181], [7.64, 0.531, 16.095], [9.598, 4.342, 10.824], [4.12, 1.954, 11.297], [5.664, 7.615, 11.748], [2.674, 2.663, 11.426], [7.583, 8.795, 5.902], [6.082, 9.27, 6.367], [5.293, 1.06, 10.491], [5.757, 7.335, 14.688], [9.035, 7.742, 9.438], [2.229, 6.995, 5.417], [10.356, 0.258, 11.089], [9.071, 9.065, 6.559], [2.196, 9.582, 5.132], [2.12, 5.616, 15.451], [1.453, 8.596, 7.457], [3.56, 4.339, 5.515], [7.508, 8.01, 9.877], [3.37, 10.364, 7.343], [10.035, 8.183, 10.65], [4.518, 7.212, 8.24], [3.714, 2.834, 6.201], [7.281, 7.794, 14.246], [8.492, 4.666, 13.064], [8.662, 8.606, 14.28], [8.081, 4.548, 11.513], [5.763, 3.214, 16.348], [0.707, 0.891, 9.872], [4.606, 10.137, 10.322], [3.457, 1.497, 5.272], [0.471, 9.744, 21.613], [3.976, 1.97, 21.821], [9.247, 5.82, 19.838], [7.569, 3.205, 18.198], [5.734, 8.573, 19.941], [7.474, 0.498, 23.201], [5.683, 3.352, 19.937], [7.47, 9.744, 21.614], [3.842, 3.326, 18.096], [5.684, 5.821, 19.659], [2.13, 5.902, 19.457], [5.722, 6.905, 23.632], [7.444, 4.686, 19.537], [3.974, 0.496, 23.2], [0.791, 4.452, 16.26], [7.478, 9.907, 19.527], [2.3, 7.428, 18.056], [2.222, 8.335, 22.097], [9.223, 3.088, 22.117], [9.221, 4.462, 23.586], [2.224, 1.648, 23.637], [9.19, 7.189, 18.43], [5.723, 8.335, 22.097], [0.487, 9.96, 19.516], [2.26, 1.702, 17.547], [9.211, 2.007, 18.288], [5.815, 7.291, 18.241], [3.861, 4.718, 19.536], [4.022, 10.066, 19.521], [7.472, 5.754, 23.211], [3.972, 5.755, 23.211], [10.005, 7.84, 14.817], [9.222, 6.904, 23.632], [5.721, 9.709, 23.564], [8.52, 1.908, 16.006], [2.22, 4.462, 23.586], [5.724, 3.086, 22.118], [2.216, 0.588, 19.431], [3.984, 6.058, 17.769], [2.167, 3.46, 20.058], [0.472, 5.754, 23.21], [0.355, 8.53, 17.994], [3.97, 4.494, 21.632], [0.473, 0.498, 23.2], [9.227, 0.589, 19.746], [0.255, 5.902, 17.68], [7.677, 0.554, 17.778], [0.471, 4.496, 21.63], [5.722, 4.463, 23.585], [7.473, 4.496, 21.631], [0.304, 0.691, 17.731], [0.473, 1.973, 21.821], [9.225, 9.707, 23.565], [2.221, 6.904, 23.63], [5.809, 0.599, 19.611], [3.973, 7.218, 21.815], [0.472, 7.218, 21.813], [9.223, 8.333, 22.097], [7.535, 6.002, 17.92], [0.401, 3.254, 17.949], [2.224, 3.087, 22.117], [9.224, 1.647, 23.639], [7.472, 7.217, 21.814], [7.474, 1.972, 21.822], [10.022, 3.88, 14.93], [0.936, 5.271, 12.705], [0.506, 4.606, 19.561], [5.725, 1.647, 23.639], [2.224, 9.709, 23.565], [2.183, 8.577, 19.872], [9.309, 3.29, 19.98], [3.968, 9.743, 21.612], [3.914, 8.73, 11.789], [9.268, 8.546, 19.996], [2.789, 6.826, 12.022], [2.291, 0.443, 16.015], [3.998, 8.651, 18.067], [10.37, 3.431, 12.987], [1.706, 2.545, 12.749], [2.182, 8.2, 16.104], [2.257, 3.14, 16.125], [8.619, 9.846, 15.429], [5.622, 5.713, 14.691], [0.515, 9.686, 16.019], [5.642, 2.241, 18.118], [7.493, 3.791, 15.01], [4.203, 9.67, 15.97], [1.174, 9.018, 12.675], [7.207, 3.245, 11.218], [5.632, 7.784, 16.27], [4.09, 4.581, 15.987], [6.118, 0.283, 15.74], [1.574, 7.154, 13.982]]}, "run_times": ["melt and quench of 2 cells with the learned potential PET-MAD, 64 runs (165 atoms): 2,067 to 12,737 s each on 4 vCPUs (AMD EPYC, Intel Xeon).", "r²SCAN relaxation in VASP, 128 runs (165 atoms): 1,001 to 4,158 s each on 16 vCPUs (AMD EPYC, Intel Xeon).", "HSE06 single point in VASP, 4 runs (165 atoms): 1,374 to 1,859 s each on 16 vCPUs (AMD EPYC, Intel Xeon)."]}